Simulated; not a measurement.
{"material": "amorphous Zn₇₄Sn₂₆ oxide", "nominal_atomic_percent": {"O": 55.75, "Sn": 11.5, "Zn": 32.74}, "how_its_cells_were_made": "The learned potential PET-MAD-S 1.6 cooled 6 melts of about 100 atoms (starting temperature 3000 to 3600 K) at 66 to 240 K/ps, with its pressure corrected to DFT's, to 45% of their starting temperature, and then to 300 K in a few ps. VASP, in r²SCAN+rVV10 without spin, then relaxed each glass's atoms and volume at 0 K. Springs kept the hot anions from pairing. So fast a quench leaves more disorder than a real glass has, and the composition may really crystallise or unmix.", "cell": "Number 2 of 6. One cell's values scatter about the glass's.", "atoms_in_the_cell": {"O": 57, "Sn": 12, "Zn": 33}, "structure": {"method": "A learned potential's quench, last relaxed in r²SCAN+rVV10 by our DFT code.", "cubic_cell_side_angstrom": 10.7, "positions_angstrom": {"O": [[8.45, 5.15, 3.99], [3.57, 6.72, 2.74], [5.97, 7.12, 4.96], [6.14, 6.47, 8.28], [8.64, 7.71, 4.66], [2.14, 1.95, 8.64], [4.22, 4.31, 8.03], [6.87, 3.39, 7.91], [0.58, 3.34, 5.27], [8.22, 9.32, 7.08], [8.15, 8.27, 9.88], [5.97, 4.47, 5.4], [2.63, 9.7, 8.52], [5.54, 9.06, 7.96], [1.34, 5.07, 7.88], [3.33, 7.04, 8.8], [3.29, 7.32, 6.0], [2.44, 8.63, 0.57], [10.51, 10.31, 9.15], [10.32, 2.05, 7.95], [8.95, 5.83, 1.12], [8.11, 1.26, 6.68], [9.28, 1.58, 10.5], [5.65, 9.9, 5.4], [1.13, 6.03, 0.91], [6.69, 2.21, 1.81], [0.27, 7.28, 9.34], [3.04, 2.57, 6.32], [7.22, 7.44, 2.36], [1.89, 8.86, 3.55], [2.4, 1.24, 3.65], [5.63, 4.65, 2.63], [5.15, 7.66, 0.26], [2.35, 3.54, 2.58], [10.05, 8.32, 1.74], [6.38, 4.85, 10.53], [0.47, 6.49, 3.48], [0.97, 3.17, 0.08], [10.16, 3.4, 2.22], [8.62, 6.09, 7.32], [4.6, 10.27, 2.58], [10.49, 0.7, 2.78], [1.64, 0.69, 0.67], [7.23, 0.64, 9.04], [3.39, 4.92, 10.59], [0.6, 7.77, 6.4], [7.76, 10.32, 3.64], [4.78, 10.29, 10.48], [5.08, 2.04, 4.71], [8.33, 2.44, 3.95], [10.35, 10.51, 5.49], [4.32, 2.21, 0.07], [2.82, 10.36, 5.82], [7.7, 10.16, 1.02], [5.07, 1.26, 7.57], [9.02, 4.1, 9.46], [3.18, 4.95, 4.97]], "Sn": [[4.79, 5.74, 4.11], [8.43, 2.28, 8.63], [6.64, 10.63, 7.1], [9.18, 6.73, 2.99], [2.42, 3.15, 4.54], [1.3, 7.73, 2.01], [4.14, 0.27, 4.45], [1.02, 2.13, 1.96], [4.16, 8.72, 9.48], [7.46, 5.12, 8.77], [5.07, 3.13, 6.66], [0.55, 1.46, 9.76]], "Zn": [[2.2, 8.75, 6.88], [6.97, 8.63, 4.08], [10.3, 4.52, 0.54], [9.71, 8.68, 5.82], [6.49, 0.35, 2.25], [1.83, 6.01, 9.72], [8.61, 2.27, 1.86], [3.14, 3.32, 9.58], [1.71, 7.18, 4.81], [5.45, 3.45, 0.96], [4.98, 8.15, 6.31], [4.16, 8.39, 1.83], [1.16, 8.97, 9.66], [10.57, 6.36, 7.61], [5.47, 1.19, 9.64], [4.8, 5.84, 9.65], [6.57, 3.16, 3.79], [9.9, 0.13, 7.31], [3.06, 0.76, 7.44], [8.8, 0.84, 4.79], [8.64, 10.26, 10.04], [9.2, 10.05, 2.28], [3.1, 5.7, 7.15], [6.88, 8.45, 0.66], [6.9, 5.74, 1.46], [7.47, 7.89, 8.11], [1.1, 3.26, 7.23], [9.59, 7.29, 10.65], [9.75, 3.74, 4.2], [3.53, 0.5, 0.91], [1.06, 10.5, 4.17], [2.77, 5.17, 1.67], [7.65, 5.97, 5.57]]}}, "density": {"method": "The volume that VASP's r²SCAN+rVV10 gave after the learned potential's quench.", "known_error": "It was 4% from the measured density (root mean square) in 45 oxide glasses and dense films.", "g_per_cm3": 6.09}, "thermal_conductivity": {"method": "Calculated by the harmonic theory of Allen and Feldman, in r²SCAN+rVV10 without spin, by our plane-wave PAW DFT code. That relaxed the cell's atoms again at its volume, to 0.003 eV/Å, and found its force constants by perturbation theory, at 500 eV and Γ. They were interpolated to 4×4×4 wavevectors, with the long-ranged forces of the Born charges. A mode's diffusivity sums its couplings to the others by the heat flux, and we gave that sum's delta function a Gaussian's standard deviation of 0.96 meV, which is four spacings of the lower half of the modes. The modes have Bose–Einstein statistics, and the structure is frozen at every temperature. Anharmonicity, the long free paths of sound waves, any electrons' heat and a film's interfaces are left out.", "known_error": "It usually reads low, and it failed its check on films. For about 55 bulk oxide glasses at room temperature, it gave a median 0.8 of the measured value, and 0.65 to 1.1 for eight in ten. About a quarter of those were measured as diffusivities, which we multiplied by our own heat capacities. For 19 oxide and nitride films the median was 0.8 too, but that range was 0.5 to 1.6, and it predicted the changes between one laboratory's films no better than assuming none. In–Zn and In–Ga–Zn oxides read 0.45 to 0.75, and no oxide of Hf or Zr could be checked. Other temperatures are nearly unchecked, and the cold values can be much lower still, as Si₃N₄'s was at 100 K.", "at_300_k_w_per_m_k": 0.823, "along_x_y_and_z_at_300_k_w_per_m_k": [0.843, 0.813, 0.813], "by_temperature_w_per_m_k": {"100 K": 0.471, "150 K": 0.614, "200 K": 0.711, "250 K": 0.778, "300 K": 0.823, "400 K": 0.877, "500 K": 0.907, "600 K": 0.924}}, "dielectric_response": {"method": "Perturbation theory in r²SCAN+rVV10 by our DFT code, on a shifted 2×2×2 mesh, with the ions' part from the harmonic modes at Γ. One soft mode can dominate that part in a cell.", "known_error": "These weren't themselves checked against measurements. In 356 oxide cells both constants were a median 2% above those of a method in VASP, whose static constant erred by about 25% against measured oxides. That one was 1.6 to 1.8 times too high for five of nine films with much La or Zr, and only 0.4 to 0.6 of the four highest measured constants, those of Nb₂O₅, SrTa₂O₆, LaLuO₃ and a bismuth borate.", "electronic_dielectric_constant": 4.4, "static_dielectric_constant": 14.7, "mean_born_charges_e": {"O": -2.07, "Sn": 3.89, "Zn": 2.17}}, "notes_on_the_results": {"remarks": ["1 of the 6 melts showed Bragg peaks at first, and ended amorphous only when cooled again, faster."]}, "run_times": ["r²SCAN+rVV10 relaxation, perturbation theory with a field and Allen–Feldman sums in our DFT code (102 atoms): 776 s on 16 vCPUs (AMD EPYC)."]}